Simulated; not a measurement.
{"formula": "In3AlSb4", "space_group": "P-43m", "property": "surface energy and band edges", "of": {"face": "(1 1 0)", "terminations": ["InAlSb2, with In2Sb2 at 2.27 Å beneath it as cut", "In2Sb2, with InAlSb2 at 2.27 Å beneath it as cut"]}, "method": {"name": "r²SCAN+rVV10 on a slab, with HSE06 for the band edges that are marked so", "program": "dft", "known_error": "In our tests on ten faces, ionisation energies were on average 0.4 eV off in HSE06 and 0.8 in r²SCAN, and up to 1.1 and 1.7 too low (MgO), and seven faces' affinities 0.3 and 0.4 eV off on average, and up to 0.9 and 1.2; the surface energy is untested."}, "notes": ["The cut breaks 5.1 In–Sb (2.82 Å) and 1.7 Al–Sb (2.69 Å) bonds per nm², for the two new faces together.", "The slab's two sides differ, so its energy and stress are their means, and any pair of numbers is in the order of the terminations.", "The slab is bare and stoichiometric. A learned potential (PET-OMat) chose its cut and starting positions, from which r²SCAN+rVV10 relaxed it, with its middle held. A reconstruction may have been missed.", "The remaining notes are on the crystal's structure and ground state.", "Without spin–orbit coupling, a narrow gap in r²SCAN+rVV10 of a compound of Sb, Te, Hg or Tl can be too wide as well as too narrow.", "With spin–orbit coupling a gap in r²SCAN+rVV10 is usually too narrow, so it needn't be nearer the real one than the gap without."], "structure": {"cell": {"a": 6.427}, "sites": [["In", "3c", 0, 0.5, 0.5], ["Al", "1a", 0, 0, 0], ["Sb", "4e", 0.2415, 0.2415, 0.2415]], "relaxed_in": "r²SCAN+rVV10", "starting_structure": "an ordered model of a disordered alloy, made by putting other elements into a structure from the Materials Project or the Crystallography Open Database and relaxing it with the learned potential PET-OMat", "slab": {"atoms": 40, "thickness_A": 22.7, "surface_cell": {"a": 6.43, "b": 9.09, "gamma": 90.0}}}, "values": {"mean_surface_energy_J_per_m2": 0.6, "ionisation_energy_eV": [4.86, 4.8], "electron_affinity_eV": [4.27, 4.2], "ionisation_energy_hse06_eV": [4.98, 4.91], "electron_affinity_hse06_eV": [4.14, 4.07], "mean_tensile_surface_stress_averaged_over_directions_N_per_m": 0.5, "outer_atoms_move_out_from_slab_middle_A": [{"Al": -0.57, "Sb": 0.32, "In": -0.5}, {"Sb": 0.26, "In": -0.55}]}, "ground_state": {"method": "r²SCAN+rVV10", "program": "dft", "energy_above_hull_meV_per_atom": 6, "magnetic_order": "none"}, "notes_on_the_results": {"notes": ["The values leave out spin–orbit coupling, which takes the crystal's gap from 0.59 to 0.38 eV, and can move both band edges.", "The remaining notes are on the crystal's structure and ground state.", "Another structure of this formula, one built by analogy with a form of In₃GaSb₄, in space group I-42m, lies 5 meV per atom below the crystal."]}, "run_times": {"this_property": ["The learned potential PET-OMat, first guess at the structure, which DFT may not use (8 atoms): 9 s on 4 vCPUs (AMD EPYC).", "The learned potential PET-OMat, screening and relaxations of candidate slabs, 4 runs (at most 128 atoms): from 39 s (1 face) to 3.3 min (9 faces) on 16 vCPUs, summing to 6.4 min.", "r²SCAN+rVV10 single point, 20 runs: from 15 s (24 atoms, 25 k-points, cell with vacuum) to 7.8 min (96 atoms, 20 k-points, cell with vacuum) on 16 vCPUs (AMD EPYC), summing to 36 min.", "r²SCAN+rVV10 single point, 10 runs: from 11 s (8 atoms, 160 k-points) to 79 s (8 atoms, 828 k-points) on 4 vCPUs (AMD EPYC), summing to 4.4 min.", "r²SCAN+rVV10 relaxation in a fixed cell, 11 runs (cell with vacuum): from 13 s (16 atoms, 16 k-points, 4 steps) to 7.0 min (96 atoms, 9 k-points, 6 steps) on 16 vCPUs, summing to 24 min.", "r²SCAN+rVV10 single point with band energies, 5 runs (cell with vacuum): from 20 s (24 atoms, 25 k-points, bands at 11 k-points) to 10 min (96 atoms, 20 k-points, bands at 14 k-points) on 16 vCPUs (AMD EPYC), summing to 19 min.", "r²SCAN+rVV10 single point with band energies, 2 runs (8 atoms, bands at 1 k-point): 6 s (54 k-points) and 7 s (5×5×5 k-mesh) on 4 vCPUs (AMD EPYC).", "HSE06 single point with band energies (8 atoms, 54 k-points, bands at 2 k-points): 41 s on 16 vCPUs (AMD EPYC).", "HSE06 single point, 3 runs (cell with vacuum): from 3.2 min (16 atoms, 9 k-points) to 26 min (32 atoms, 6 k-points) on 16 vCPUs (AMD EPYC), summing to 37 min.", "HSE06 single point, 2 runs (64 atoms, 4 k-points, cell with vacuum): 38 min to 2.4 h each on 32 vCPUs.", "Together these used 129 vCPU-hours.", "These runs were for 6 cuts of its faces together."]}}